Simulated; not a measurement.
{"formula": "KMnPuCl6", "space_group": "P-31c", "property": "electric field gradients and quadrupole couplings", "method": {"name": "r²SCAN+U (U = 1.7 eV on Mn and 1 eV on Pu)", "program": "dft", "known_error": "In our tests on 74 crystals, none a known magnet or with a U, 83 quadrupole couplings lay typically 10% from the measured ones, but small ones can be far off, and in four salts with nearly degenerate d orbitals Fe's Mössbauer splittings were mostly 1.6 to 3 times too large."}, "notes": ["The gradients are for atoms at rest. Vzz is the tensor's principal value of largest size. A coupling is the size of eQVzz/h, for the isotope's tabulated quadrupole moment Q (Stone, IAEA, INDC(NDS)-0833, 2021).", "Spin–orbit coupling is left out, which can move the gradients at and beside Pu. In our tests it moved some heavy elements' by next to nothing, and Bi's in Bi₂Se₃ by over half.", "The remaining notes are on the crystal's structure and ground state.", "In our tests on five chlorides and bromides, the gap in r²SCAN with a U was up to 1.5 eV too narrow.", "With spin–orbit coupling a gap in r²SCAN+U is usually too narrow, so it needn't be nearer the real one than the gap without.", "r²SCAN+U can choose the wrong magnetic order, or give one to a crystal that really has none."], "caution": "The crystal's structure or ground state is in some doubt; see the notes after the results.", "structure": {"cell": {"a": 6.896, "c": 13.424}, "sites": [["K", "2b", 0, 0, 0], ["Mn", "2c", "1/3", "2/3", 0.25], ["Pu", "2d", "2/3", "1/3", 0.25], ["Cl", "12i", 0.02, 0.3759, 0.1398]], "relaxed_in": "r²SCAN+U (U = 1.7 eV on Mn and 1 eV on Pu)", "starting_structure": "a calculated one from the Alexandria database"}, "values": {"sites": {"K": {"Vzz_1e21_V_per_m2": -0.33, "asymmetry": 0.26, "isotope": "39K", "quadrupole_coupling_size_MHz": 0.488, "highest_NQR_line_MHz": 0.247}, "Mn": {"Vzz_1e21_V_per_m2": -0.152, "asymmetry": 0.62, "isotope": "55Mn", "quadrupole_coupling_size_MHz": 1.21, "highest_NQR_line_MHz": 0.342}, "Pu": {"Vzz_1e21_V_per_m2": null}, "Cl": {"Vzz_1e21_V_per_m2": -5.11, "asymmetry": 0.45, "isotope": "35Cl", "quadrupole_coupling_size_MHz": 10.1, "highest_NQR_line_MHz": 5.21}}}, "ground_state": {"method": "r²SCAN+U", "program": "dft", "energy_above_hull_meV_per_atom": 23, "magnetic_order": "antiferromagnetic"}, "notes_on_the_results": {"notes": ["In 10²¹ V/m², Vzz comes out as +13.7 (asymmetry 0.29) at Pu. That isn't given as a value, since the f shell may be partly filled, and this calculation can't be relied on for which of its orbitals are filled.", "By Löwdin's projections, Cl's p orbital along the axis of Vzz holds 1.89 electrons, and the two across it 1.82 each on average. These counts move charge from anions to cations, so they compare only between sites with like neighbours, and to about 0.03 electron. In our tests an imbalance of under 0.2 electron followed the gradient poorly.", "The gradients are those of the magnetic state, whose order, uneven filling of the orbitals or slight distortion can give a site a gradient or an asymmetry that the structure's symmetry forbids. Where it makes a site's atoms differ, the largest is given. Vzz runs from −5.11 to −4.63 at Cl. An NQR line leaves out the hyperfine field of that order, which would split it.", "The remaining notes are on the crystal's structure and ground state.", "The ground state's moments on plutonium are the spins alone, without the orbital moments that spin–orbit coupling brings. The real moments on plutonium, and their order, may be quite different, or they may vanish.", "An order of the f orbitals strains the crystal by up to 0.2% and shifts atoms by up to 0.02 Å, which is averaged out in the structure that is given.", "The electrons with a U may settle in several states, and this is the lowest that a search found in this cell."]}, "run_times": {"this_property": ["r²SCAN+U single point with electric field gradients (18 atoms, 75 k-points, spin-polarised): 1.8 min on 16 vCPUs (Intel Xeon).", "r²SCAN+U single point (18 atoms, 75 k-points, spin-polarised): 1.8 min on 16 vCPUs (Intel Xeon).", "Together these used 57 vCPU-minutes."]}}